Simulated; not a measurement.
{"material": "β-Ga₂O₃/β-Al₁.₂₅Ga₀.₇₅O₃ on β-Al₁.₂₅Ga₀.₇₅O₃(010)", "family": "junctions of β-Ga₂O₃'s alloys", "design": {"substrate": "beta-Al1.25Ga0.75O3", "face": "010", "first": "beta-Ga2O3", "second": "beta-Al1.25Ga0.75O3"}, "junction": "β-Ga₂O₃/β-Al₁.₂₅Ga₀.₇₅O₃ on β-Al₁.₂₅Ga₀.₇₅O₃(010)", "structure": "β-gallia", "substrate": "β-Al₁.₂₅Ga₀.₇₅O₃", "face": "(010)", "method": {"program": "dft", "version": "0.2.0 for most permittivities and relaxations of superlattices", "settings": "PAW at 520 eV. Each layer is relaxed in r²SCAN as a strained bulk crystal. Its band edges are those of a dielectric-dependent hybrid, which is PBE0 with its share of exact exchange set once to the inverse of the layer's electronic permittivity in r²SCAN. r²SCAN adds the shifts from a finer k-mesh and from spin–orbit coupling. The potentials at the atoms of an r²SCAN superlattice line up the two layers, whose middles are held while the interfaces relax, and the barriers are the mean of its two interfaces'."}, "check_against_measurements": {"summary": "The barrier for electrons was compared with 10 measured junctions of β-(Al,Ga)₂O₃ on β-Ga₂O₃ (Bhuiyan et al., 2020, 2021 and 2023; Wakabayashi et al., 2018), each a valence offset from photoemission plus measured gaps, with up to 52% Al, which was rounded to eighths. Its mean error was 0.07 eV in a value and 0.12 eV in a change between two junctions, but nine of the ten come from one laboratory and are uncertain by 0.15 to 0.2 eV, and four are on (100), which isn't offered here since its calculated value depends by up to 0.2 eV on where the alloy's cell is cut. The barrier for holes, on which the type of alignment rests, failed its check, and the face's effect, alloys with In or more Al, other substrates and the gaps are unchecked.", "properties": {"barrier for electrons": {"bar": "met", "least_change_taken_as_resolved": "0.2 eV"}}, "failed": {"barrier for holes": "an error in a change of 0.133 eV, against a bar of 0.06 and 0.125 for predicting no change"}}, "warnings": "An alloy is one small ordered cell, the interfaces are undoped, and the atoms don't vibrate. Whether a layer could be grown, or would relax its strain, separate or take another structure, is untested.", "definitions": "The barrier for electrons is the second layer's conduction edge less the first's, and that for holes is the first's valence edge less the second's. Of the four methods, the last is the result, and the only one that the check against measurements speaks of. The substrate only sets the lattice in the plane. Strain is positive under tension, against a lattice that in an alloy is interpolated linearly between calculated ones.", "barriers_from_the_first_layer_into_the_second_eV": {"r²SCAN": {"electrons": 1.301, "holes": -0.281}, "HSE06": {"electrons": 1.245, "holes": -0.232}, "dielectric-dependent hybrid": {"electrons": 1.412, "holes": 0.065}, "that hybrid with spin–orbit coupling": {"electrons": 1.412, "holes": 0.065}}, "calculated_alignment": "between straddling and staggered, as one barrier is under 0.1 eV", "layers": [{"material": "β-Ga₂O₃", "is_an_ordered_model_of_an_alloy": false, "strains_along_the_cell_vectors_in_the_plane_percent": [-2.05, -2.28], "principal_strains_in_the_plane_percent": [-2.37, -2.02], "strain_along_the_growth_percent": 1.44, "mean_bonds_A": {"Ga–O": 1.983, "Ga–O in tetrahedra": 1.831}, "electronic_permittivity_r2scan": 3.74, "share_of_exact_exchange": 0.267, "orbitals_of_the_edges_r2scan": {"valence": {"O 2p": 0.984, "Ga 3d": 0.013}, "conduction": {"O 2s": 0.327, "O 2p": 0.013, "Ga 4s": 0.656}}, "gap_eV": {"r²SCAN": 3.214, "HSE06": 4.365, "dielectric-dependent hybrid": 5.259, "that hybrid with spin–orbit coupling": 5.26}, "structure_before_relaxing_A": {"symbols": ["O", "O", "O", "O", "O", "O", "O", "O", "O", "O", "O", "O", "Ga", "Ga", "Ga", "Ga", "Ga", "Ga", "Ga", "Ga"], "cell": [[5.69, 0.0, 0.0], [-2.888699, 11.621361, 0.0], [0.0, 0.0, 3.079725]], "positions": [[0.149265, 1.917525, 0.0], [2.703725, 2.010496, 0.0], [0.029535, 5.764195, 0.0], [2.771766, 5.857166, 0.0], [0.097576, 9.610866, 0.0], [2.652036, 9.703837, 0.0], [4.216115, 0.046485, 1.539862], [1.541925, 3.800185, 1.539862], [4.096386, 3.893156, 1.539862], [-1.295085, 7.728205, 1.539862], [1.259375, 7.821176, 1.539862], [-1.414815, 11.574876, 1.539862], [2.921182, 3.951263, 0.0], [-0.119882, 7.670099, 0.0], [1.324468, 1.859418, 1.539862], [1.476833, 9.761944, 1.539862], [4.263567, 1.045923, 0.0], [-1.462266, 10.575439, 0.0], [-0.017917, 4.764758, 1.539862], [2.819217, 6.856603, 1.539862]]}, "structure_after_relaxing_A": {"symbols": ["O", "O", "O", "O", "O", "O", "O", "O", "O", "O", "O", "O", "Ga", "Ga", "Ga", "Ga", "Ga", "Ga", "Ga", "Ga"], "cell": [[5.69, 0.0, 0.0], [-2.888699, 11.621361, 0.0], [0.0, 0.0, 3.082869]], "positions": [[0.138183, 1.94522, 0.0], [2.688431, 1.998475, 0.0], [0.010426, 5.767247, 0.0], [2.790875, 5.854114, 0.0], [0.11287, 9.622887, 0.0], [2.663118, 9.676142, 0.0], [4.235225, 0.043434, 1.541435], [1.557219, 3.812206, 1.541435], [4.107467, 3.865461, 1.541435], [-1.306167, 7.755901, 1.541435], [1.244081, 7.809155, 1.541435], [-1.433924, 11.577928, 1.541435], [2.934373, 3.951276, 0.0], [-0.133073, 7.670085, 0.0], [1.311277, 1.859404, 1.541435], [1.490024, 9.761957, 1.541435], [4.258181, 1.037391, 0.0], [-1.45688, 10.58397, 0.0], [-0.01253, 4.77329, 1.541435], [2.813831, 6.848072, 1.541435]]}}, {"material": "β-Al₁.₂₅Ga₀.₇₅O₃", "is_an_ordered_model_of_an_alloy": true, "strains_along_the_cell_vectors_in_the_plane_percent": [0.0, 0.0], "principal_strains_in_the_plane_percent": [0.0, 0.0], "strain_along_the_growth_percent": -0.57, "mean_bonds_A": {"Al–O": 1.927, "Al–O in tetrahedra": 1.781, "Ga–O in tetrahedra": 1.835}, "electronic_permittivity_r2scan": 3.24, "share_of_exact_exchange": 0.308, "orbitals_of_the_edges_r2scan": {"valence": {"O 2p": 0.981, "Al 3p": 0.006, "Ga 4p": 0.006}, "conduction": {"O 2s": 0.307, "O 2p": 0.067, "Al 3s": 0.23, "Al 3p": 0.005, "Ga 4s": 0.38, "Ga 4p": 0.01}}, "gap_eV": {"r²SCAN": 4.235, "HSE06": 5.377, "dielectric-dependent hybrid": 6.737, "that hybrid with spin–orbit coupling": 6.737}, "structure_before_relaxing_A": {"symbols": ["O", "O", "O", "O", "O", "O", "O", "O", "O", "O", "O", "O", "Al", "Al", "Al", "Al", "Al", "Ga", "Ga", "Ga"], "cell": [[5.69, 0.0, 0.0], [-2.888699, 11.621361, 0.0], [0.0, 0.0, 2.958]], "positions": [[0.149265, 1.917525, 0.0], [2.703725, 2.010496, 0.0], [0.029535, 5.764195, 0.0], [2.771766, 5.857166, 0.0], [0.097576, 9.610866, 0.0], [2.652036, 9.703837, 0.0], [4.216115, 0.046485, 1.479], [1.541925, 3.800185, 1.479], [4.096386, 3.893156, 1.479], [-1.295085, 7.728205, 1.479], [1.259375, 7.821176, 1.479], [-1.414815, 11.574876, 1.479], [2.921182, 3.951263, 0.0], [-0.119882, 7.670099, 0.0], [1.324468, 1.859418, 1.479], [1.476833, 9.761944, 1.479], [4.263567, 1.045923, 0.0], [-1.462266, 10.575439, 0.0], [-0.017917, 4.764758, 1.479], [2.819217, 6.856603, 1.479]]}, "structure_after_relaxing_A": {"symbols": ["O", "O", "O", "O", "O", "O", "O", "O", "O", "O", "O", "O", "Al", "Al", "Al", "Al", "Al", "Ga", "Ga", "Ga"], "cell": [[5.69, 0.0, 0.0], [-2.888699, 11.621361, 0.0], [0.0, 0.0, 2.941221]], "positions": [[0.150549, 1.861105, 0.0], [2.727478, 1.99908, 0.0], [0.030215, 5.834666, 0.0], [2.775337, 5.778003, 0.0], [0.118045, 9.607314, 0.0], [2.59778, 9.730571, 0.0], [4.224219, 0.06163, 1.47061], [1.553228, 3.747979, 1.47061], [4.06484, 3.881593, 1.47061], [-1.25871, 7.746146, 1.47061], [1.246968, 7.859788, 1.47061], [-1.407403, 11.629872, 1.47061], [2.903118, 3.918399, 0.0], [-0.085425, 7.684966, 0.0], [1.33373, 1.841917, 1.47061], [1.442617, 9.802208, 1.47061], [4.267083, 1.048556, 0.0], [-1.47638, 10.563052, 0.0], [-0.021766, 4.75101, 1.47061], [2.827485, 6.865759, 1.47061]]}}], "superlattice": {"thicknesses_A": {"β-Al₁.₂₅Ga₀.₇₅O₃": 10.3, "β-Ga₂O₃": 10.8}, "atoms_held": [2, 5, 9, 12, 16, 19, 22, 25, 29, 32, 36, 39, 44, 47, 50, 53, 58, 61, 64, 67, 71, 74, 78, 81, 85, 88, 93, 96, 100, 103, 107, 110, 113, 116, 121, 124, 127, 130, 135, 138], "structure_before_relaxing_A": {"symbols": ["O", "O", "O", "O", "O", "O", "O", "O", "O", "O", "O", "O", "O", "O", "O", "O", "O", "O", "O", "O", "O", "O", "O", "O", "O", "O", "O", "O", "O", "O", "O", "O", "O", "O", "O", "O", "O", "O", "O", "O", "O", "O", "Al", "Al", "Al", "Al", "Al", "Al", "Al", "Al", "Al", "Al", "Al", "Al", "Al", "Al", "Al", "Al", "Al", "Al", "Ga", "Ga", "Ga", "Ga", "Ga", "Ga", "Ga", "Ga", "Ga", "Ga", "O", "O", "O", "O", "O", "O", "O", "O", "O", "O", "O", "O", "O", "O", "O", "O", "O", "O", "O", "O", "O", "O", "O", "O", "O", "O", "O", "O", "O", "O", "O", "O", "O", "O", "O", "O", "O", "O", "O", "O", "O", "O", "Ga", "Ga", "Ga", "Ga", "Ga", "Ga", "Ga", "Ga", "Ga", "Ga", "Ga", "Ga", "Ga", "Ga", "Ga", "Ga", "Ga", "Ga", "Ga", "Ga", "Ga", "Ga", "Ga", "Ga", "Ga", "Ga", "Ga", "Ga"], "cell": [[5.69, 0.0, 0.0], [-2.888699, 11.621361, 0.0], [0.0, 0.0, 21.084315]], "positions": [[0.150549, 1.861105, 0.0], [0.150549, 1.861105, 2.941221], [0.150549, 1.861105, 5.882442], [0.150549, 1.861105, 8.823663], [2.727478, 1.99908, 2.941221], [2.727478, 1.99908, 5.882442], [2.727478, 1.99908, 8.823663], [0.030215, 5.834666, 0.0], [0.030215, 5.834666, 2.941221], [0.030215, 5.834666, 5.882442], [0.030215, 5.834666, 8.823663], [2.775337, 5.778003, 2.941221], [2.775337, 5.778003, 5.882442], [2.775337, 5.778003, 8.823663], [0.118045, 9.607314, 0.0], [0.118045, 9.607314, 2.941221], [0.118045, 9.607314, 5.882442], [0.118045, 9.607314, 8.823663], [2.59778, 9.730571, 2.941221], [2.59778, 9.730571, 5.882442], [2.59778, 9.730571, 8.823663], [4.224219, 0.06163, 1.47061], [4.224219, 0.06163, 4.411831], [4.224219, 0.06163, 7.353052], [1.553228, 3.747979, 1.47061], [1.553228, 3.747979, 4.411831], [1.553228, 3.747979, 7.353052], [1.553228, 3.747979, 10.294273], [4.06484, 3.881593, 1.47061], [4.06484, 3.881593, 4.411831], [4.06484, 3.881593, 7.353052], [-1.25871, 7.746146, 1.47061], [-1.25871, 7.746146, 4.411831], [-1.25871, 7.746146, 7.353052], [-1.25871, 7.746146, 10.294273], [1.246968, 7.859788, 1.47061], [1.246968, 7.859788, 4.411831], [1.246968, 7.859788, 7.353052], [1.481296, 0.008511, 1.47061], [1.481296, 0.008511, 4.411831], [1.481296, 0.008511, 7.353052], [1.481296, 0.008511, 10.294273], [2.903118, 3.918399, 0.0], [2.903118, 3.918399, 2.941221], [2.903118, 3.918399, 5.882442], [2.903118, 3.918399, 8.823663], [-0.085425, 7.684966, 2.941221], [-0.085425, 7.684966, 5.882442], [-0.085425, 7.684966, 8.823663], [1.33373, 1.841917, 1.47061], [1.33373, 1.841917, 4.411831], [1.33373, 1.841917, 7.353052], [1.442617, 9.802208, 1.47061], [1.442617, 9.802208, 4.411831], [1.442617, 9.802208, 7.353052], [1.442617, 9.802208, 10.294273], [4.267083, 1.048556, 0.0], [4.267083, 1.048556, 2.941221], [4.267083, 1.048556, 5.882442], [4.267083, 1.048556, 8.823663], [-1.47638, 10.563052, 2.941221], [-1.47638, 10.563052, 5.882442], [-1.47638, 10.563052, 8.823663], [-0.021766, 4.75101, 1.47061], [-0.021766, 4.75101, 4.411831], [-0.021766, 4.75101, 7.353052], [2.827485, 6.865759, 1.47061], [2.827485, 6.865759, 4.411831], [2.827485, 6.865759, 7.353052], [2.827485, 6.865759, 10.294273], [0.138183, 1.94522, 11.835708], [0.138183, 1.94522, 14.918577], [0.138183, 1.94522, 18.001446], [2.688431, 1.998475, 11.835708], [2.688431, 1.998475, 14.918577], [2.688431, 1.998475, 18.001446], [2.688431, 1.998475, -0.0], [0.010426, 5.767247, 11.835708], [0.010426, 5.767247, 14.918577], [0.010426, 5.767247, 18.001446], [2.790875, 5.854114, 11.835708], [2.790875, 5.854114, 14.918577], [2.790875, 5.854114, 18.001446], [2.790875, 5.854114, -0.0], [0.11287, 9.622887, 11.835708], [0.11287, 9.622887, 14.918577], [0.11287, 9.622887, 18.001446], [2.663118, 9.676142, 11.835708], [2.663118, 9.676142, 14.918577], [2.663118, 9.676142, 18.001446], [2.663118, 9.676142, -0.0], [4.235225, 0.043434, 10.294274], [4.235225, 0.043434, 13.377143], [4.235225, 0.043434, 16.460012], [4.235225, 0.043434, 19.542881], [1.557219, 3.812206, 13.377143], [1.557219, 3.812206, 16.460012], [1.557219, 3.812206, 19.542881], [4.107467, 3.865461, 10.294274], [4.107467, 3.865461, 13.377143], [4.107467, 3.865461, 16.460012], [4.107467, 3.865461, 19.542881], [-1.306167, 7.755901, 13.377143], [-1.306167, 7.755901, 16.460012], [-1.306167, 7.755901, 19.542881], [1.244081, 7.809155, 10.294274], [1.244081, 7.809155, 13.377143], [1.244081, 7.809155, 16.460012], [1.244081, 7.809155, 19.542881], [-1.433924, 11.577928, 13.377143], [-1.433924, 11.577928, 16.460012], [-1.433924, 11.577928, 19.542881], [2.934373, 3.951276, 11.835708], [2.934373, 3.951276, 14.918577], [2.934373, 3.951276, 18.001446], [-0.133073, 7.670085, 11.835708], [-0.133073, 7.670085, 14.918577], [-0.133073, 7.670085, 18.001446], [-0.133073, 7.670085, -0.0], [1.311277, 1.859404, 10.294274], [1.311277, 1.859404, 13.377143], [1.311277, 1.859404, 16.460012], [1.311277, 1.859404, 19.542881], [1.490024, 9.761957, 13.377143], [1.490024, 9.761957, 16.460012], [1.490024, 9.761957, 19.542881], [4.258181, 1.037391, 11.835708], [4.258181, 1.037391, 14.918577], [4.258181, 1.037391, 18.001446], [-1.45688, 10.58397, 11.835708], [-1.45688, 10.58397, 14.918577], [-1.45688, 10.58397, 18.001446], [-1.45688, 10.58397, -0.0], [-0.01253, 4.77329, 10.294274], [-0.01253, 4.77329, 13.377143], [-0.01253, 4.77329, 16.460012], [-0.01253, 4.77329, 19.542881], [2.813831, 6.848072, 13.377143], [2.813831, 6.848072, 16.460012], [2.813831, 6.848072, 19.542881]]}, "structure_after_relaxing_A": {"symbols": ["O", "O", "O", "O", "O", "O", "O", "O", "O", "O", "O", "O", "O", "O", "O", "O", "O", "O", "O", "O", "O", "O", "O", "O", "O", "O", "O", "O", "O", "O", "O", "O", "O", "O", "O", "O", "O", "O", "O", "O", "O", "O", "Al", "Al", "Al", "Al", "Al", "Al", "Al", "Al", "Al", "Al", "Al", "Al", "Al", "Al", "Al", "Al", "Al", "Al", "Ga", "Ga", "Ga", "Ga", "Ga", "Ga", "Ga", "Ga", "Ga", "Ga", "O", "O", "O", "O", "O", "O", "O", "O", "O", "O", "O", "O", "O", "O", "O", "O", "O", "O", "O", "O", "O", "O", "O", "O", "O", "O", "O", "O", "O", "O", "O", "O", "O", "O", "O", "O", "O", "O", "O", "O", "O", "O", "Ga", "Ga", "Ga", "Ga", "Ga", "Ga", "Ga", "Ga", "Ga", "Ga", "Ga", "Ga", "Ga", "Ga", "Ga", "Ga", "Ga", "Ga", "Ga", "Ga", "Ga", "Ga", "Ga", "Ga", "Ga", "Ga", "Ga", "Ga"], "cell": [[5.69, 0.0, 0.0], [-2.888699, 11.621361, 0.0], [0.0, 0.0, 21.084315]], "positions": [[0.13107, 1.871025, 0.024874], [0.153421, 1.8608, 2.939224], [0.150549, 1.861105, 5.882442], [0.118645, 1.863404, 8.774785], [2.730202, 1.998343, 2.93806], [2.727478, 1.99908, 5.882442], [2.741479, 2.004543, 8.788641], [0.022882, 5.775027, -0.047268], [0.027532, 5.823379, 2.929382], [0.030215, 5.834666, 5.882442], [0.031221, 5.840163, 8.839165], [2.767968, 5.770744, 2.941288], [2.775337, 5.778003, 5.882442], [2.780184, 5.78398, 8.840062], [0.119478, 9.637405, 0.016248], [0.11734, 9.611249, 2.943171], [0.118045, 9.607314, 5.882442], [0.116626, 9.600524, 8.825961], [2.599025, 9.746439, 2.94636], [2.59778, 9.730571, 5.882442], [2.595285, 9.720372, 8.825423], [4.227074, 0.061036, 1.464559], [4.224219, 0.06163, 4.411831], [4.217513, 0.049293, 7.34225], [1.555159, 3.750045, 1.46295], [1.553228, 3.747979, 4.411831], [1.553724, 3.752245, 7.349103], [1.559884, 3.800816, 10.267697], [4.052718, 3.889657, 1.458349], [4.06484, 3.881593, 4.411831], [4.06445, 3.897125, 7.349979], [-1.291742, 7.740664, 1.518206], [-1.25871, 7.746146, 4.411831], [-1.257758, 7.742221, 7.35067], [-1.279786, 7.748368, 10.269091], [1.257588, 7.860102, 1.508625], [1.246968, 7.859788, 4.411831], [1.247233, 7.855386, 7.350926], [1.48374, 0.015831, 1.446827], [1.481296, 0.008511, 4.411831], [1.478417, -0.000584, 7.368472], [1.467587, -0.040289, 10.349927], [2.90199, 3.923013, -0.022712], [2.902691, 3.91909, 2.939415], [2.903118, 3.918399, 5.882442], [2.905141, 3.926632, 8.818001], [-0.083791, 7.679576, 2.950699], [-0.085425, 7.684966, 5.882442], [-0.084789, 7.685761, 8.818216], [1.342755, 1.847638, 1.472979], [1.33373, 1.841917, 4.411831], [1.339057, 1.839075, 7.34117], [1.446812, 9.800414, 1.478081], [1.442617, 9.802208, 4.411831], [1.442868, 9.796636, 7.35228], [1.446647, 9.778761, 10.305824], [4.258788, 1.054437, -0.000763], [4.270861, 1.044618, 2.93935], [4.267083, 1.048556, 5.882442], [4.25319, 1.033067, 8.808469], [-1.472892, 10.571653, 2.927541], [-1.47638, 10.563052, 5.882442], [-1.479255, 10.549018, 8.844337], [-0.025798, 4.734959, 1.456984], [-0.021766, 4.75101, 4.411831], [-0.01859, 4.757413, 7.361698], [2.810512, 6.844016, 1.459354], [2.827485, 6.865759, 4.411831], [2.829272, 6.862405, 7.358975], [2.816578, 6.867125, 10.316867], [0.121443, 1.945369, 11.842996], [0.138183, 1.94522, 14.918577], [0.134313, 1.952747, 18.00789], [2.688439, 1.998625, 11.846023], [2.688431, 1.998475, 14.918577], [2.686966, 1.997831, 18.001665], [2.73932, 2.008215, 0.011121], [0.016048, 5.771238, 11.853613], [0.010426, 5.767247, 14.918577], [0.005115, 5.758359, 18.004186], [2.791267, 5.8578, 11.848024], [2.790875, 5.854114, 14.918577], [2.784126, 5.840142, 17.992323], [2.783356, 5.786419, -0.042851], [0.122913, 9.631809, 11.787954], [0.11287, 9.622887, 14.918577], [0.116584, 9.626425, 18.006231], [2.618443, 9.699175, 11.780442], [2.663118, 9.676142, 14.918577], [2.652673, 9.693665, 18.007593], [2.63265, 9.703135, 0.028209], [4.226212, 0.026623, 10.265356], [4.227996, 0.037996, 13.376375], [4.235225, 0.043434, 16.460012], [4.236718, 0.091068, 19.598292], [1.559459, 3.809742, 13.375492], [1.557219, 3.812206, 16.460012], [1.562578, 3.793751, 19.597293], [4.089651, 3.873192, 10.276368], [4.107995, 3.869065, 13.380324], [4.107467, 3.865461, 16.460012], [4.07592, 3.865191, 19.585873], [-1.307677, 7.778274, 13.368515], [-1.306167, 7.755901, 16.460012], [-1.321044, 7.76673, 19.535077], [1.253518, 7.85985, 10.27892], [1.245657, 7.81774, 13.371525], [1.244081, 7.809155, 16.460012], [1.249727, 7.820461, 19.535413], [-1.442897, 11.56871, 13.380197], [-1.433924, 11.577928, 16.460012], [-1.425785, 11.574252, 19.514469], [2.942761, 3.948382, 11.835432], [2.934373, 3.951276, 14.918577], [2.941835, 3.938146, 18.009994], [-0.126358, 7.674209, 11.825596], [-0.133073, 7.670085, 14.918577], [-0.129207, 7.668468, 18.006502], [-0.12567, 7.673431, -0.021426], [1.301299, 1.848989, 10.305749], [1.309339, 1.85573, 13.373448], [1.311277, 1.859404, 16.460012], [1.30252, 1.847991, 19.5607], [1.493413, 9.76291, 13.367038], [1.490024, 9.761957, 16.460012], [1.48794, 9.789662, 19.552025], [4.249144, 1.011965, 11.818944], [4.258181, 1.037391, 14.918577], [4.257576, 1.029852, 18.015888], [-1.473506, 10.55653, 11.855267], [-1.45688, 10.58397, 14.918577], [-1.456093, 10.575994, 17.986355], [-1.470375, 10.581595, -0.037085], [-0.01874, 4.770093, 10.321553], [-0.008806, 4.766958, 13.38494], [-0.01253, 4.77329, 16.460012], [-0.024095, 4.742728, 19.530682], [2.81773, 6.852613, 13.383059], [2.813831, 6.848072, 16.460012], [2.808364, 6.828178, 19.534748]]}}, "run_times": ["r²SCAN relaxation of a strained layer in the DFT code, 2 runs (20 atoms): 28 s each on 16 vCPUs (AMD EPYC).", "r²SCAN bands and permittivity of a strained layer in the DFT code, 2 runs (20 atoms): 115 to 140 s each on 16 vCPUs (AMD EPYC, Intel Xeon).", "r²SCAN, HSE06, dielectric-dependent hybrid and spin–orbit levels of a strained layer in the DFT code, 2 runs (20 atoms): 87 to 102 s each on 16 vCPUs (AMD EPYC, Intel Xeon).", "r²SCAN relaxation of the superlattice (140 atoms): 135 s on 16 vCPUs (AMD EPYC)."]}